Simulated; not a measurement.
{"material": "amorphous Ge₂₆Sb₁₃Te₅₅S₆", "family": "selector and phase-change alloys", "design": {"base": "Te", "second": "Sb", "second_percent": 13, "third": "Ge", "third_percent": 26, "fourth": "S", "fourth_percent": 6}, "nominal_atomic_percent": {"Ge": 26.0, "S": 6.0, "Sb": 13.0, "Te": 55.0}, "method": "One cell of this glass, which learned potentials quenched from the melt and DFT then relaxed. One cell's values scatter about the glass's. The melts were cooled under a load, which was chosen to bring six trial glasses near their measured densities. So fast a quench leaves more disorder than a real glass has, and the composition may really crystallise or unmix. VASP then calculated the cells in r²SCAN+rVV10 at one k-point, without spin. A cell counts as relaxed if no force is over 0.15 eV/Å. A learned potential proposes how the ions follow a strain or a field, and directions in which it slides are pinned. That can leave one cell's modulus a fifth too high. The moduli are Voigt's averages, an upper bound. Neighbours are counted within 0.4 Å of the sum of their covalent radii but not across four-membered rings, and their means are over the atoms. The mean bond length averages each kind of bond's median. The formation energy is from the elements' crystals and molecules, whose runs had their own cutoff and k-meshes, with no correction. The electrons' responses are plain r²SCAN's. The spectrum is of independent electrons on a finer mesh, with the empty bands raised by HSE06's shift. Tauc's line is fitted where α is 100,000 to 400,000 per cm. The index is at 1550 nm, from that spectrum alone. The index leaves out the defects' absorption, below the Tauc gap or under 0.25 eV in r²SCAN. A nearly gapless cell's index can be a fifth from the others'.", "check_against_measurements": {"summary": "Against measurements on chalcogenide films and glasses, this method's mean error, and its root-mean-square error in a change, were: density 3% low and 4% (32 cases, and 1 with no value); Young's modulus 14% low and 20% (32 cases); index 7% high and 11% (18 cases); dielectric constant κ 4% high and 24% (8 cases, and 2 with no value); Tauc gap 22% low and 29% (27 cases). Over amorphous materials of all sorts, they were 1% high and 2% for 50 bond lengths, and 1% high and 13% for 53 coordination numbers. Between like materials the Tauc gap did no better than predicting no change. There were too few cases to judge dielectric constant κ. No formation energy or thermal conductivity was compared.", "properties": {"density": {"bar": "met", "least_change_taken_as_resolved": "10%"}, "Young's modulus": {"bar": "missed, with an error in a change of 20%, against a bar of 13% and 44% for predicting no change", "least_change_taken_as_resolved": "22%"}, "refractive index": {"bar": "missed, with an error in a change of 11%, against a bar of 3.5% and 22% for predicting no change", "least_change_taken_as_resolved": "13%"}, "mean bond length": {"bar": "missed, with an error in a change of 2.7% among films, against a bar of 2% and 22% for predicting no change", "least_change_taken_as_resolved": "4%"}, "mean coordination number": {"bar": "missed, with an error in a change of 13% (15% among films), against a bar of 10% and 69% for predicting no change", "least_change_taken_as_resolved": "17%"}}, "failed": {"Tauc gap, between like materials": "an error in a change of 29%, against a bar of 9% and 24% for predicting no change"}}, "atoms_in_the_cell": {"Ge": 25, "S": 6, "Sb": 12, "Te": 53}, "density_g_per_cm3": 5.519, "youngs_modulus_gpa": 22.822, "mean_coordination": 2.708, "mean_bond_length_angstrom": 2.757, "formation_energy_ev_per_atom": 0.018, "bulk_modulus_gpa": 18.143, "shear_modulus_gpa": 8.844, "failures": [], "structure_from_the_learned_potential": {"cubic_cell_side_angstrom": 14.402, "positions_angstrom": {"Ge": [[9.652, 2.67, 14.249], [2.728, 7.647, 0.867], [3.006, 1.87, 1.794], [1.33, 0.63, 12.406], [1.891, 5.178, 11.95], [10.092, 7.229, 9.889], [3.684, 8.398, 11.502], [3.218, 6.951, 4.958], [9.152, 6.587, 0.169], [6.0, 1.816, 4.324], [8.582, 11.232, 6.455], [10.204, 6.825, 12.329], [5.629, 2.243, 11.573], [6.983, 0.196, 0.128], [7.348, 7.59, 6.555], [2.803, 3.528, 5.414], [4.982, 10.22, 8.365], [13.294, 2.748, 14.044], [3.013, 0.091, 4.955], [6.423, 11.842, 12.216], [9.338, 1.088, 7.066], [9.912, 10.142, 11.728], [0.066, 7.811, 6.799], [0.305, 13.184, 0.727], [3.16, 6.404, 8.616]], "S": [[2.255, 13.819, 14.254], [6.018, 9.554, 6.323], [4.297, 1.65, 6.048], [9.366, 9.371, 9.628], [10.11, 12.29, 11.664], [3.855, 4.448, 10.338]], "Sb": [[9.095, 4.654, 3.977], [9.782, 8.915, 3.445], [12.521, 13.352, 5.506], [9.419, 3.352, 10.632], [14.183, 9.445, 2.492], [2.69, 2.62, 9.226], [12.627, 3.125, 6.229], [12.298, 10.037, 8.395], [11.111, 13.29, 14.014], [5.319, 11.711, 4.64], [5.502, 13.953, 8.204], [3.29, 11.167, 0.721]], "Te": [[11.751, 10.77, 2.248], [6.816, 1.942, 8.969], [4.659, 5.297, 6.574], [7.453, 4.604, 0.45], [5.473, 7.833, 9.68], [0.621, 5.853, 5.024], [7.084, 11.838, 9.273], [13.72, 13.553, 9.746], [12.998, 0.552, 1.518], [10.899, 1.223, 4.742], [0.61, 4.65, 7.808], [0.305, 10.977, 9.629], [9.865, 8.725, 6.353], [7.515, 9.23, 12.485], [0.063, 0.148, 7.248], [8.562, 11.447, 3.712], [11.832, 8.802, 12.81], [4.108, 9.023, 2.575], [11.537, 3.668, 1.698], [2.958, 12.285, 6.3], [1.205, 5.663, 1.614], [6.4, 12.134, 0.637], [7.715, 3.282, 6.038], [0.864, 1.307, 4.265], [7.646, 0.433, 12.05], [1.891, 2.883, 13.819], [12.648, 7.148, 8.904], [13.517, 11.987, 13.186], [7.035, 13.755, 5.773], [1.349, 7.694, 10.634], [0.228, 3.329, 10.466], [2.552, 8.693, 6.932], [4.186, 3.975, 3.089], [11.535, 1.16, 12.424], [11.277, 6.472, 1.698], [3.775, 10.959, 11.999], [14.147, 6.071, 13.73], [3.589, 0.352, 10.919], [1.053, 9.376, 14.189], [11.622, 4.711, 11.933], [1.15, 11.891, 2.87], [7.285, 6.877, 3.912], [7.319, 4.959, 11.989], [8.404, 5.468, 8.937], [10.685, 12.707, 7.548], [4.359, 13.891, 2.816], [11.144, 5.517, 5.747], [8.928, 0.821, 1.709], [13.315, 9.913, 5.709], [4.313, 6.706, 13.41], [7.9, 8.795, 0.809], [5.154, 2.058, 0.076], [11.373, 2.165, 8.583]]}}, "structure_relaxed_by_dft": {"cubic_cell_side_angstrom": 14.547, "positions_angstrom": {"Ge": [[9.602, 2.633, 14.303], [2.849, 7.805, 0.819], [2.968, 1.942, 2.049], [1.246, 0.871, 12.594], [2.082, 5.205, 11.905], [10.194, 7.376, 10.015], [3.795, 8.554, 11.584], [3.253, 7.084, 4.952], [9.278, 6.623, 0.194], [6.144, 1.845, 4.361], [8.697, 11.416, 6.565], [10.159, 6.841, 12.438], [5.651, 2.092, 11.589], [6.803, 0.163, 0.068], [7.341, 7.823, 6.517], [2.952, 3.518, 5.535], [4.895, 10.388, 8.447], [13.328, 2.204, 14.254], [3.096, 0.149, 5.037], [6.575, 11.911, 12.388], [9.491, 1.083, 7.214], [9.932, 10.17, 11.905], [0.011, 7.878, 6.834], [0.201, 13.302, 0.749], [3.119, 6.516, 8.653]], "S": [[2.094, 14.151, 14.465], [5.897, 9.776, 6.304], [4.451, 1.642, 6.161], [9.483, 9.52, 9.765], [10.141, 12.349, 11.765], [3.866, 4.473, 10.114]], "Sb": [[9.137, 4.692, 4.006], [10.019, 9.012, 3.632], [12.518, 13.365, 5.633], [9.579, 3.443, 10.642], [14.541, 9.54, 2.552], [2.512, 2.669, 9.133], [12.677, 3.125, 6.177], [12.735, 10.201, 8.884], [11.085, 13.161, 14.053], [5.445, 11.838, 4.705], [5.537, 14.079, 8.296], [3.397, 11.442, 0.765]], "Te": [[12.051, 10.772, 2.391], [6.834, 1.932, 9.073], [4.672, 5.455, 6.636], [7.573, 4.655, 0.268], [5.493, 7.956, 9.673], [0.656, 5.898, 5.024], [7.026, 11.937, 9.394], [14.097, 13.504, 9.875], [12.906, 0.326, 1.689], [10.895, 1.251, 4.811], [0.584, 4.878, 7.798], [0.794, 10.956, 9.765], [9.893, 8.796, 6.508], [7.557, 9.246, 12.731], [0.044, 14.496, 7.307], [8.846, 11.581, 3.81], [11.845, 8.849, 13.036], [4.231, 9.287, 2.5], [11.582, 3.502, 1.582], [3.077, 12.424, 6.33], [1.425, 5.775, 1.653], [6.401, 12.2, 0.691], [7.757, 3.4, 6.078], [0.943, 1.358, 4.298], [7.62, 0.345, 12.17], [2.41, 3.115, 13.764], [12.707, 7.289, 9.086], [13.624, 12.051, 13.327], [7.174, 13.872, 5.861], [1.441, 7.87, 10.709], [0.223, 3.447, 10.612], [2.499, 8.773, 6.954], [4.429, 3.935, 3.267], [11.596, 0.952, 12.563], [11.477, 6.306, 1.55], [3.874, 11.107, 12.169], [0.003, 5.833, 13.859], [3.451, 0.414, 10.924], [1.07, 9.494, 14.37], [11.658, 4.736, 12.166], [1.146, 12.083, 2.92], [7.391, 7.001, 3.878], [7.409, 5.079, 11.943], [8.585, 5.564, 8.944], [10.705, 12.955, 7.716], [4.395, 14.192, 2.84], [11.297, 5.564, 5.66], [8.589, 0.988, 1.757], [13.32, 10.219, 6.079], [4.408, 6.824, 13.481], [7.89, 8.741, 0.909], [5.022, 2.305, 0.05], [11.58, 2.263, 8.68]]}}, "run_times": ["melt and quench on a learned NEP in LAMMPS, and an anneal on PET-MAD-S 1.6, 6 runs (96 to 104 atoms): 1,184 to 1,443 s each on 4 vCPUs (AMD EPYC).", "r²SCAN+rVV10 relaxation in VASP, 6 runs (96 to 104 atoms): 657 to 1,705 s each on 16 vCPUs (AMD EPYC, Intel Xeon).", "r²SCAN response to a field in VASP (96 atoms): 3,322 s on 16 vCPUs (AMD EPYC).", "r²SCAN+rVV10 force constants in VASP (96 atoms): 1,166 s on 16 vCPUs (AMD EPYC).", "r²SCAN+rVV10 elastic constants in VASP, 6 runs (96 to 104 atoms): 818 to 1,713 s each on 16 vCPUs (AMD EPYC, Intel Xeon).", "HSE06 levels in VASP, 4 runs (96 to 104 atoms): 168 to 292 s each on 16 vCPUs (AMD EPYC, Intel Xeon).", "r²SCAN optical spectrum in VASP, 4 runs (96 to 104 atoms): 745 to 1,434 s each on 16 vCPUs (AMD EPYC).", "r²SCAN response to a field in VASP, with no result, 3 runs: 52 to 363 s each on 16 vCPUs (AMD EPYC)."]}